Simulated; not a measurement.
{"formula": "EuZrSe3", "space_group": "Pnma", "property": "plasma frequency and Fermi velocity", "method": {"name": "r²SCAN", "program": "The DFT code and BoltzTraP2 26.3.1", "known_error": "In our tests on 28 metals, its plasma frequencies missed the measured ones by 13% in the median and were mostly too high, most of all in the magnets Fe and FeSn, at 1.7 and 2.6 times the measured."}, "notes": ["BoltzTraP2 interpolated the bands from 204 irreducible k-points. The sums over the Fermi surface are at 300 K, without spin–orbit coupling. The plasma frequency is Drude's, unscreened. All electrons are taken to have one mean free path λ, which isn't calculated. Correlations that make electrons heavier are left out.", "r²SCAN puts europium's filled 4f states too high, so the real crystal may be a semiconductor, with no Fermi surface.", "These are the figures of the magnetic order that is given, and can change much with that order.", "The remaining notes are on the crystal's structure and ground state.", "r²SCAN can make the volume of a compound of divalent Eu 5% too small.", "r²SCAN can choose the wrong magnetic order in a metal."], "caution": "Some of these results are doubtful; see the notes after them.", "values": {"plasma_frequency_eV": 0.59, "rms_fermi_velocity_1e5_m_per_s": 0.95, "resistivity_times_mean_free_path_1e-16_ohm_m2": 254, "lowest_plasma_frequency_eV": 0.18, "highest_plasma_frequency_eV": 0.84, "resistivity_times_mean_free_path_along_best_axis_1e-16_ohm_m2": 142, "resistivity_times_mean_free_path_along_worst_axis_1e-16_ohm_m2": null}, "structure": {"cell": {"a": 8.949, "b": 3.961, "c": 14.302}, "sites": [["Eu", "4c", 0.0581, 0.25, 0.179], ["Zr", "4c", 0.3264, 0.25, 0.946], ["Se", "4c", 0.2057, 0.25, 0.7807], ["Se", "4c", 0.3427, 0.25, 0.5188], ["Se", "4c", 0.4861, 0.25, 0.1092]], "relaxed_in": "r²SCAN", "starting_structure": "a measured one from the Crystallography Open Database"}, "ground_state": {"method": "r²SCAN", "program": "dft", "energy_above_hull_meV_per_atom": 8, "magnetic_order": "antiferromagnetic", "kind_of_order_is_decided_in_this_method": false}, "notes_on_the_results": {"notes": ["The plasma frequency is 0.84 eV along b, 0.56 along a and 0.18 along c, with a root mean square of 0.59. On their own k-mesh, these sums have 0.37 states per eV and atom at the Fermi level.", "The resistivity times λ is 142 × 10⁻¹⁶ Ω m² along b, 243 along a and 1600 along c, with a harmonic mean of 254. A product of over 999 isn't given as a value, since it is only rough, and the k-mesh's noise can make it far too low.", "A plasma frequency under 0.2 eV may be mostly the k-mesh's noise.", "The remaining notes are on the crystal's structure and ground state.", "The magnetic order is undecided, since the lowest states are too close to rank with confidence.", "r²SCAN puts europium's filled 4f states too high, which often closes a gap. In that functional the crystal's electrons nearly fill whole bands, so the real one may well be a semiconductor."]}, "run_times": {"this_property": ["r²SCAN single point with band energies, 5 runs (20 atoms, 168 k-points, spin-polarised): from 99 s (bands at 40 k-points) to 6.5 min (bands at 320 k-points) on 16 vCPUs (AMD EPYC), summing to 21 min.", "BoltzTraP2, band interpolation and Boltzmann transport, 3 runs (20 atoms, 36 bands): from 4 s (40 irreducible k-points) to 6 s (204 irreducible k-points) on 4 vCPUs (AMD EPYC), summing to 15 s.", "Together these used 5.5 vCPU-hours."]}}